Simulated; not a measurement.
{"formula": "Ag3TaSe2S2", "space_group": "Cmm2", "property": "electronic permittivity and Born charges", "method": {"name": "HSE06 perturbation theory, with the ions held, on the structure from r²SCAN+rVV10", "program": "dft", "known_error": "In our tests of HSE06 on 19 crystals without moments, the electronic permittivity was typically 2% from the measured one, and at worst 35% too low."}, "notes": ["The indices and the reflectance, at normal incidence, hold well below the gap and above the vibrations, and the polarisability is by Clausius and Mossotti's relation. A single permittivity is a mean over directions, and the single index and the reflectance follow from the mean electronic permittivity. The principal indices are listed lowest first, and the birefringence is their spread.", "Tensors have x along a and y in the plane of a and b, and a Born tensor is that of the atom at its site's listed position, with a row for each direction of the field. An element's sites are numbered in the structure's order.", "The structure's stability wasn't tested in HSE06.", "The values leave out spin–orbit coupling.", "The remaining notes are on the crystal's structure and ground state.", "r²SCAN+rVV10 puts Cu's and Ag's filled d levels too high, so such a compound's gap is typically 0.6 to 1.1 eV too narrow, and can close."], "structure": {"cell": {"a": 8.367, "b": 8.825, "c": 6.077}, "sites": [["Ag", "2a", 0, 0, 0], ["Ag", "4c", 0.25, 0.25, 0.4994], ["Ta", "2a", 0, 0, 0.5006], ["Se", "4d", 0.2437, 0, 0.7333], ["S", "4e", 0, 0.2138, 0.2773]], "relaxed_in": "r²SCAN+rVV10", "starting_structure": "a guess, made by putting other elements into another crystal's structure, and relaxing or resizing it with learned potentials"}, "values": {"electronic_permittivity": 4.61, "refractive_index": 2.15, "principal_refractive_indices": [2.137, 2.141, 2.162], "birefringence": 0.025, "reflectance_below_the_gap": 0.133, "electronic_polarisability_Å3_per_formula_unit": 29.2, "electronic_permittivity_tensor": [[4.58, 0, 0], [0, 4.67, 0], [0, 0, 4.57]], "born_charges_e": [{"site": "Ag1", "mean": 0.47, "tensor": [[0.49, 0, 0], [0, 0.43, 0], [0, 0, 0.49]]}, {"site": "Ag2", "mean": 0.47, "tensor": [[0.4, 0.04, 0], [-0.02, 0.55, 0], [0, 0, 0.45]]}, {"site": "Ta", "mean": 2.14, "tensor": [[2.02, 0, 0], [0, 2.28, 0], [0, 0, 2.14]]}, {"site": "Se", "mean": -0.83, "tensor": [[-1.23, 0, -0.56], [0, -0.5, 0], [-0.57, 0, -0.77]]}, {"site": "S", "mean": -0.94, "tensor": [[-0.43, 0, 0], [0, -1.41, 0.66], [0, 0.63, -0.99]]}]}, "ground_state": {"method": "r²SCAN+rVV10", "program": "dft", "energy_above_hull_meV_per_atom": 53, "magnetic_order": "none"}, "run_times": {"this_property": ["HSE06 single point (8 atoms, 3×3×3 k-mesh): 17 s on 16 vCPUs (AMD EPYC).", "HSE06 DFPT permittivity and Born charges with their ground state (8 atoms, 3×3×3 k-mesh, further k-points of its own for the field's response): 79 s on 16 vCPUs (AMD EPYC).", "Together these used 26 vCPU-minutes."]}}